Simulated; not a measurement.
{"formula": "LaZnPO", "space_group": "P4/nmm", "property": "point defect", "of": {"defect": "O on P's site"}, "method": {"name": "DD-RSH-CAM supercell at one k-point, with the atoms held where r²SCAN left them after a search in PBEsol, and corrected for its size", "program": "VASP 6.6.1, with our DFT code for the band gap and the permittivities, and pydefect 0.10.1 for the correction"}, "notes": ["Charges from +1 to −1 were calculated, in a supercell of 64 atoms whose images lie 11.4 Å apart. There, at one mean-value k-point, away from Γ, VASP relaxed ten defect structures with PBEsol, and then, with r²SCAN, the best at each charge that the defect held. A relaxation stops, often at its first step in the second functional, once it is predicted to gain under 4 meV more in the first or 8 meV in the second, and that gain is counted. One that runs out of steps may have up to 50 meV left. The size correction (after Kumagai and Oba) uses a static permittivity of 19 to 26 by axis.", "Only the nearest neighbours are listed, so longer bonds may be left out.", "In our tests on nine oxides of Zn, Cd or main-group metals, DD-RSH-CAM's gap was always wider than the measured one, by 0.7 eV on average. So this gap may be too wide, and levels may lie nearer one edge or both than is given."], "caution": "Some of these results are doubtful; see the notes after them.", "structure": {"origin_choice": 2, "cell": {"a": 4.028, "c": 8.94}, "sites": [["La", "2c", 0.25, 0.25, 0.3608], ["Zn", "2a", 0.75, 0.25, 0], ["P", "2c", 0.25, 0.25, 0.8388], ["O", "2b", 0.75, 0.25, 0.5]], "relaxed_in": "r²SCAN", "starting_structure": "a calculated one from the Materials Project"}, "values": {"host_band_gap_eV": 1.74, "stable_charges": [1, -1], "transition_levels": [{"charges": "+1/-1", "above_valence_band_eV": 1.38, "below_conduction_band_eV": 0.36}]}, "ground_state": {"method": "r²SCAN", "program": "our DFT code", "energy_above_hull_meV_per_atom": 0, "magnetic_order": "none"}, "notes_on_the_results": {"notes": ["VASP then ran DD-RSH-CAM on three of the defect's structures and on the perfect cell, with the atoms held. Those are the states that were stable in r²SCAN or might become so, and the hybrid hasn't tested any other charge. The valence-band top is the perfect cell's highest level, moved by r²SCAN's step from its k-point to the true top, and the gap of 1.7 eV is DD-RSH-CAM's by our DFT code. DD-RSH-CAM's share of exact exchange falls from 100% at short range to 12% at long range, which is the inverse of the crystal's electronic permittivity, and is half way between at 0.4 Å.", "As the Fermi level rises through the gap, the defect's charge goes from +1 to −1. (+1/−1) lies 1.38 eV above the valence-band top and 0.36 eV below the conduction-band bottom. It takes more than one electron at once (negative U), and there the charge 0 lies 0.35 eV higher by a hydrogen-like estimate.", "Counting from the valence-band top, the study from r²SCAN's energies, in HSE06's gap of 1.4 eV, has (+1/−1) at 1.12 eV. That puts (+1/−1) 0.31 eV below HSE06's conduction-band bottom.", "At a charge of +1, it has 4 Zn at 2.13 to 2.18 Å, where P had 4 Zn at 2.48 Å and 4 La at 3.36 Å (of which 4 La are now 3.81 Å away), and lies 0.7 Å off the site. At a charge of −1, it has 1 Zn at 1.93 Å and 2 La at 2.35 Å, where P had 4 Zn at 2.48 Å and 4 La at 3.36 Å (of which 2 La are now 4.07 Å away and 3 Zn are now 3.16 to 3.62 Å away), and lies 1.4 Å off the site.", "Much of the conduction-band bottom lies on La, whose 4f levels r²SCAN misplaces, so the defect's levels are less sure than usual.", "The remaining notes are on the crystal's structure and ground state.", "At its size, the gap in r²SCAN is typically 20 to 40% too narrow, by our tests, and can be under half the real one."], "on_the_method": {"known_error": "This sort of defect wasn't checked systematically, but donors' levels deeper than 0.1 eV were 0.4 eV from measured ones on average, and anion vacancies' 0.2 eV."}}, "run_times": {"this_property": ["Our DFT code, r²SCAN DFPT permittivity and Born charges with their ground state (8 atoms, 144 k-points, 486-point k-mesh for the density and further k-points of its own for the field's response): 32 s on 16 vCPUs (AMD EPYC).", "Our DFT code, RPA@r²SCAN dielectric matrix at one q-point with its ground state (8 atoms, 4 k-points, 1,302 empty bands, 150 eV screening cutoff): 11 s on 16 vCPUs (AMD EPYC).", "Our DFT code, DD-RSH-CAM single point (8 atoms, 147 k-points): 37 s on 16 vCPUs (AMD EPYC).", "Our DFT code, DD-RSH-CAM's screened stand-in single point with band energies (8 atoms, 147 k-points, bands at 2 k-points): 62 s on 16 vCPUs (AMD EPYC).", "Our DFT code, r²SCAN single point (8 atoms, 64 k-points): 7 s on 4 vCPUs (AMD EPYC).", "Our DFT code, HSE06 single point with band energies (8 atoms, 147 k-points, bands at 2 k-points): 52 s on 16 vCPUs (AMD EPYC).", "Our DFT code, r²SCAN single point with band energies (8 atoms, 128 k-points, bands at 4 k-points): 7 s on 4 vCPUs (AMD EPYC).", "Our DFT code, r²SCAN DFPT Γ-point phonons, permittivity and Born charges with their ground state (8 atoms, 144 k-points, 486-point k-mesh for the density and further k-points of its own for the field's response): 33 s on 16 vCPUs (AMD EPYC).", "pydefect, finite-size charge corrections, 11 runs: 2 to 3 s each on 4 vCPUs (AMD EPYC), summing to 25 s.", "Its runs, timed or not, include those on the perfect crystal, and the semilocal search for the defect's structures."]}}